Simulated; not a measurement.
{"property": "hyperfine couplings of a paramagnetic defect, as ESR and ENDOR would see them", "host": "crystalline InGaZnO₄, with Ga and Zn ordered in rows", "formula": "InGaZnO4", "defect": "Zn on a site of In", "symbol": "Zn_In", "charge": 1, "spin_S": "1", "lies_on": "site 1 of In's 2 kinds (6 O at a mean 2.19 Å in the crystal)", "method": "Every coupling is calculated by DFT, and not measured, in the plane-wave PAW program VASP 6.6.1 (a patched build), with the tensors as in Szász, Hornos, Marsman and Gali (Phys. Rev. B 88, 075202). Each is under its method's name: the screened hybrid HSE06; DD-PBE0, an unscreened hybrid with a share of 1/ε∞ = 0.247 of exact exchange (with ε∞ from r²SCAN in our DFT code); the meta-GGA r²SCAN; or the GGA PBEsol. With less exact exchange a trapped carrier tends to spread further. The cell has 168 sites, on r²SCAN's lattice from our DFT code, with the Γ point alone, a cutoff of 405 eV and the PAW files Ga_d_GW, In_d, O and Zn_GW. The starting structure and the spin came from an earlier search over sites, shapes and spins, in r²SCAN and HSE06 in our DFT code. HSE06 relaxed it at that spin, aiming at forces under 0.05 eV/Å. Each method was then made self-consistent at that one structure and spin, from HSE06's orbitals. The contact term includes VASP's perturbative term for the core's polarisation at O, which VASP finds with a GGA's potential in every method. It leaves out the frozen core's polarisation at Ga, In and Zn. No zero-field splitting is given, since this method can't give one for spins on heavier atoms or on separate anions. The calculation is scalar-relativistic, with no spin–orbit coupling, and so has no g shift and no orbital term. It has no vibrations either. Nuclear spins, moments and abundances are from EasySpin's table, after Stone (IAEA INDC(NDS)-0658 and 0650). For Zn the quadrupole moment is from Stone's later table (INDC(NDS)-0833).", "lab_check": "For nuclei other than transition-metal guests' own, the method passed its check against 73 measured couplings of 45 centres: HSE06's median error in a coupling's size was 7%, with 65 within 30%. DD-PBE0's was 7%, r²SCAN's 10% and PBEsol's 19%. HSE06's median error in 16 measured quadrupole couplings' sizes was 8%, and 58 of 71 centres had the point group of their source's model. Signs weren't checked, and many of the measured values were read from abstracts or from others' tables. Another 8 measured centres have no finished calculation.", "known_error": "In tests in HSE06 on a few centres, the largest coupling of the atom with the most spin changed by up to 7% in a cell twice as large (5 centres, in SiC, AlN, Si₃N₄ and HfO₂), by up to 3% with a higher cutoff and finer grids (9 centres), and by under 1% when relaxed further (10). In the first two of those tests, weaker couplings changed by up to 11% and 6%. All of those were at the Γ point. For five more centres in smaller cells of InGaZnO₄, In₂O₃ and ZnO, three of them at a mean-value point, the higher cutoff and finer grids changed none by over 4%. In narrower gaps the spin reaches further, and the errors are larger: for Se⁺ in Si, in PBEsol, 512 sites on a mesh changed the nearest Si's coupling by about 20%, and a weaker one by over a factor of two. Each PAW file was tested on a few small radicals or free ions, against all-electron X2C in PySCF in the same functional, with the coupling's operator by our own code. Each isotope below has VASP's error in a for the worst test with s-like spin, and for the worst with pure p or d spin, whose a comes from polarisation alone, where there was such a test. Those errors are percentages of the all-electron HSE06 value, and a positive one lies on the side away from zero. With p or d spin, much of r²SCAN's and PBEsol's difference from HSE06 in a is this error in the core's treatment, so b and the atoms' spins compare the functionals more fairly. The field gradients weren't tested in that way. Quadrupole couplings of B, Zn, Ga, Ge and In may be somewhat off. Searching 47 defects again, with three times the random moves, found a state that was over 0.1 eV lower at 5 of their 154 stable charges (3%), all in oxides.", "definitions": "Couplings are for H = S·A·I, with the state's whole spin S, and include the sign of the isotope's magnetic moment. The isotropic part a is the contact term. The axial part b is half of the dipolar principal value of largest size, so an axial tensor has a + 2b along its axis and a − b across it. At g = 2, 28.0 MHz splits a line by 1 mT. Vzz is the electric field gradient's principal value of largest size, and η is |Vxx − Vyy|/|Vzz|. In the methods other than HSE06, b and Vzz are from the principal values whose axes lie nearest to HSE06's. An atom's spin is the net spin, in electrons, of all the space that is nearer to it than to any other atom, so a vacancy's is shared among its neighbours. The parts by angular momentum are those within its PAW sphere, which misses much of a diffuse orbital and can take in some of a neighbour's. Places are in Å from the defect's middle. They and the axes are in the Cartesian frame of the primitive cell below. A small v is a vacancy.", "notes": ["The a of Zn is rough here, as it leaves out the core's polarisation. VASP's term for that is 14% of it in PBEsol."], "structure_in_HSE06": {"in_words": "One Zn lies on a 6-fold site of In, with 6 O at 2.05 to 2.24 Å.", "atoms_as_element_x_y_z_spin": ["Zn 0.00 0.00 0.00 0.03", "O 0.05 -1.83 0.93 0.31", "O -1.56 0.96 0.93 0.31", "O -0.03 1.84 -0.99 0.46", "O 1.58 -0.94 -0.99 0.46", "O 1.67 0.96 1.10 0.00", "O -1.67 -0.97 -1.14 -0.01"]}, "spin_on_all_atoms_by_element": {"HSE06": {"Ga": -0.01, "In": -0.03, "O": 1.93, "Zn": 0.12}, "DD-PBE0": {"Ga": -0.01, "In": -0.03, "O": 1.93, "Zn": 0.12}, "r²SCAN": {"Ga": -0.01, "In": -0.02, "O": 1.78, "Zn": 0.25}, "PBEsol": {"Ga": -0.01, "In": -0.01, "O": 1.73, "Zn": 0.3}}, "isotopes": {"⁶⁷Zn": {"I": "5/2", "γ/2π_MHz/T": 2.669, "Q_barn": 0.122, "natural_abundance_percent": 4.1, "tests_on_radicals": {"with s-like spin": {"all_electron_a_in_HSE06_MHz": 577, "VASP's_error_percent": {"HSE06": -2, "r²SCAN": -1, "PBEsol": 0}}, "VASP's_error_in_b_in_HSE06_percent": 3}}, "¹¹⁵In": {"I": "9/2", "γ/2π_MHz/T": 9.386, "Q_barn": 0.77, "natural_abundance_percent": 95.71, "tests_on_radicals": {"with s-like spin": {"all_electron_a_in_HSE06_MHz": 3007, "VASP's_error_percent": {"HSE06": -3, "r²SCAN": 0, "PBEsol": 1}}, "with pure p spin": {"all_electron_a_in_HSE06_MHz": -489, "VASP's_error_percent": {"HSE06": -3, "r²SCAN": 2, "PBEsol": -2}}, "VASP's_error_in_b_in_HSE06_percent": 0}}, "¹⁷O": {"I": "5/2", "γ/2π_MHz/T": -5.774, "Q_barn": -0.0256, "natural_abundance_percent": 0.038, "tests_on_radicals": {"with s-like spin": {"all_electron_a_in_HSE06_MHz": -275, "VASP's_error_percent": {"HSE06": 3, "r²SCAN": 15, "PBEsol": 6}}, "with pure p spin": {"all_electron_a_in_HSE06_MHz": -58.8, "VASP's_error_percent": {"HSE06": 5, "r²SCAN": 69, "PBEsol": 19}}, "VASP's_error_in_b_in_HSE06_percent": 2}}, "⁶⁹Ga": {"I": "3/2", "γ/2π_MHz/T": 10.248, "Q_barn": 0.171, "natural_abundance_percent": 60.108, "tests_on_radicals": {"with s-like spin": {"all_electron_a_in_HSE06_MHz": 1783, "VASP's_error_percent": {"HSE06": -1, "r²SCAN": -3, "PBEsol": 0}}, "with pure p spin": {"all_electron_a_in_HSE06_MHz": -310, "VASP's_error_percent": {"HSE06": 22, "r²SCAN": 31, "PBEsol": 5}}, "VASP's_error_in_b_in_HSE06_percent": -2}}}, "about_the_shells": "No symmetry was imposed on the runs. The approximate point group has those of the crystal's operations that keep the nearby atoms within 0.07 Å (0.2 Å in a flexible network, if its bonds match), and the main spins and their couplings within 15%, in HSE06 or on a mesh if one was run. Spins and tensors are averaged over it, since the supercell and its k-point often have less symmetry than the defect. Where they split like nuclei by more than that, the group found is too low. A shell is the nuclei of one element that lie about as far from the defect's middle and whose principal values match within about 5% of the largest, by symmetry or by chance. Its values are their mean, and its place, neighbours and axis are those of one of them. Only the defect's own atoms, those with the most spin and the most strongly coupled are given, and none that lies nearly as close to the defect's image in the next cell. The values are for one frozen structure, whose spin can be gathered on fewer atoms than ESR finds. A real centre that hops or tunnels between like distortions shows their average, and one on another of the host's sites may differ.", "approximate_point_group": "Cs", "shells": [{"nucleus": "⁶⁷Zn", "count": 1, "role": "the defect's own", "place_Å": "0.00 0.00 0.00", "from_the_nearest_atom_with_the_most_spin_Å": 2.09, "neighbours": "6 O at 2.05 to 2.24 Å", "spin_on_each_atom": {"HSE06": 0.028, "DD-PBE0": 0.029, "r²SCAN": 0.068, "PBEsol": 0.08}, "spin_in_its_sphere_in_HSE06": {"s": -0.023, "p": -0.012, "d": 0.064}, "isotropic_a_MHz": {"HSE06": -48.7, "DD-PBE0": -49.0, "r²SCAN": -33.8, "PBEsol": -20.8}, "axial_b_MHz": {"HSE06": -3.51, "DD-PBE0": -3.53, "r²SCAN": -5.05, "PBEsol": -5.26}, "principal_values_in_HSE06_MHz": [-55.7, -46.7, -43.7], "axis_of_b_in_HSE06": "0.62 0.36 0.70", "quadrupole_coupling_eQVzz/h_MHz": {"HSE06": 10.4, "DD-PBE0": 10.5, "r²SCAN": 9.09, "PBEsol": 8.82}, "η_in_HSE06": 0.79}, {"nucleus": "¹¹⁵In", "count": 2, "place_Å": "-1.67 2.90 -0.02", "from_the_nearest_atom_with_the_most_spin_Å": 2.19, "neighbours": "6 O at 2.14 to 2.22 Å", "spin_on_each_atom": {"HSE06": -0.01, "DD-PBE0": -0.01, "r²SCAN": -0.005, "PBEsol": -0.003}, "spin_in_its_sphere_in_HSE06": {"s": -0.009, "p": -0.008, "d": 0.003}, "isotropic_a_MHz": {"HSE06": -114, "DD-PBE0": -113, "r²SCAN": -69.5, "PBEsol": -51.0}, "axial_b_MHz": {"HSE06": -2.09, "DD-PBE0": -2.12, "r²SCAN": -0.66, "PBEsol": -0.13}, "principal_values_in_HSE06_MHz": [-118, -112, -111], "axis_of_b_in_HSE06": "-0.50 0.86 -0.01", "quadrupole_coupling_eQVzz/h_MHz": {"HSE06": 188, "DD-PBE0": 188, "r²SCAN": 181, "PBEsol": 186}, "η_in_HSE06": 0.65}, {"nucleus": "¹⁷O", "count": 2, "role": "the one with the most spin in HSE06", "place_Å": "-0.03 1.84 -0.99", "neighbours": "2 Zn at 2.06 to 2.09 Å and 2 In at 2.19 to 2.24 Å", "spin_on_each_atom": {"HSE06": 0.462, "DD-PBE0": 0.466, "r²SCAN": 0.315, "PBEsol": 0.261}, "spin_in_its_sphere_in_HSE06": {"s": 0.007, "p": 0.4}, "isotropic_a_MHz": {"HSE06": -14.4, "DD-PBE0": -13.8, "r²SCAN": -20.9, "PBEsol": -7.29}, "core's_part_of_a_in_HSE06_MHz": 32.4, "axial_b_MHz": {"HSE06": -36.2, "DD-PBE0": -36.6, "r²SCAN": -23.3, "PBEsol": -17.8}, "principal_values_in_HSE06_MHz": [-86.9, 22.6, 21.0], "axis_of_b_in_HSE06": "-0.43 -0.41 0.80", "quadrupole_coupling_eQVzz/h_MHz": {"HSE06": -8.87, "DD-PBE0": -8.97, "r²SCAN": -5.2, "PBEsol": -3.88}, "η_in_HSE06": 0.05}, {"nucleus": "¹⁷O", "count": 2, "place_Å": "-1.56 0.96 0.93", "from_the_nearest_atom_with_the_most_spin_Å": 2.61, "neighbours": "2 Zn at 2.04 to 2.05 Å and 2 In at 2.16 to 2.22 Å", "spin_on_each_atom": {"HSE06": 0.312, "DD-PBE0": 0.314, "r²SCAN": 0.23, "PBEsol": 0.197}, "spin_in_its_sphere_in_HSE06": {"s": 0.005, "p": 0.275}, "isotropic_a_MHz": {"HSE06": -12.5, "DD-PBE0": -12.1, "r²SCAN": -16.1, "PBEsol": -6.53}, "core's_part_of_a_in_HSE06_MHz": 22.4, "axial_b_MHz": {"HSE06": -24.8, "DD-PBE0": -24.9, "r²SCAN": -16.6, "PBEsol": -13.1}, "principal_values_in_HSE06_MHz": [-62.0, 13.2, 11.5], "axis_of_b_in_HSE06": "-0.63 -0.22 0.75", "quadrupole_coupling_eQVzz/h_MHz": {"HSE06": -5.8, "DD-PBE0": -5.84, "r²SCAN": -3.45, "PBEsol": -2.63}, "η_in_HSE06": 0.13}, {"nucleus": "¹¹⁵In", "count": 2, "place_Å": "1.68 2.85 0.05", "from_the_nearest_atom_with_the_most_spin_Å": 2.24, "neighbours": "6 O at 2.15 to 2.24 Å", "spin_on_each_atom": {"HSE06": -0.004, "DD-PBE0": -0.003, "r²SCAN": -0.003, "PBEsol": -0.002}, "spin_in_its_sphere_in_HSE06": {"s": -0.002, "p": -0.003}, "isotropic_a_MHz": {"HSE06": -29.0, "DD-PBE0": -28.4, "r²SCAN": -25.6, "PBEsol": -22.3}, "axial_b_MHz": {"HSE06": -0.62, "DD-PBE0": -0.61, "r²SCAN": -0.59, "PBEsol": -0.36}, "principal_values_in_HSE06_MHz": [-30.2, -28.4, -28.2], "axis_of_b_in_HSE06": "0.70 0.29 0.66", "quadrupole_coupling_eQVzz/h_MHz": {"HSE06": 151, "DD-PBE0": 151, "r²SCAN": 141, "PBEsol": 143}, "η_in_HSE06": 0.19}, {"nucleus": "¹¹⁵In", "count": 2, "place_Å": "-1.65 -2.84 -0.06", "from_the_nearest_atom_with_the_most_spin_Å": 3.86, "neighbours": "6 O at 2.16 to 2.23 Å", "spin_on_each_atom": {"HSE06": -0.002, "DD-PBE0": -0.002, "r²SCAN": -0.002, "PBEsol": -0.001}, "spin_in_its_sphere_in_HSE06": {"s": -0.002, "p": -0.002, "d": 0.001}, "isotropic_a_MHz": {"HSE06": -26.3, "DD-PBE0": -25.8, "r²SCAN": -20.7, "PBEsol": -17.1}, "axial_b_MHz": {"HSE06": -0.3, "DD-PBE0": -0.28, "r²SCAN": -0.36, "PBEsol": -0.17}, "principal_values_in_HSE06_MHz": [-26.9, -26.2, -25.8], "axis_of_b_in_HSE06": "0.69 0.21 0.70", "quadrupole_coupling_eQVzz/h_MHz": {"HSE06": 149, "DD-PBE0": 149, "r²SCAN": 141, "PBEsol": 143}, "η_in_HSE06": 0.25}, {"nucleus": "⁶⁷Zn", "count": 2, "place_Å": "-0.02 1.89 -3.05", "from_the_nearest_atom_with_the_most_spin_Å": 2.06, "neighbours": "4 O at 1.95 to 2.06 Å", "spin_on_each_atom": {"HSE06": 0.027, "DD-PBE0": 0.028, "r²SCAN": 0.04, "PBEsol": 0.04}, "spin_in_its_sphere_in_HSE06": {"s": -0.009, "d": 0.038}, "isotropic_a_MHz": {"HSE06": -18.1, "DD-PBE0": -18.0, "r²SCAN": -14.3, "PBEsol": -8.16}, "axial_b_MHz": {"HSE06": 2.65, "DD-PBE0": 2.66, "r²SCAN": 2.98, "PBEsol": 2.65}, "principal_values_in_HSE06_MHz": [-21.4, -20.0, -12.8], "axis_of_b_in_HSE06": "0.04 0.03 1.00", "quadrupole_coupling_eQVzz/h_MHz": {"HSE06": 15.7, "DD-PBE0": 15.8, "r²SCAN": 14.6, "PBEsol": 12.4}, "η_in_HSE06": 0.18}, {"nucleus": "⁶⁹Ga", "count": 1, "place_Å": "3.32 1.92 -3.03", "from_the_nearest_atom_with_the_most_spin_Å": 3.92, "neighbours": "5 O at 1.87 to 2.16 Å", "spin_on_each_atom": {"HSE06": -0.002, "DD-PBE0": -0.002, "r²SCAN": -0.001, "PBEsol": -0.001}, "spin_in_its_sphere_in_HSE06": {"s": -0.001, "p": -0.001, "d": 0.001}, "isotropic_a_MHz": {"HSE06": -10.8, "DD-PBE0": -10.7, "r²SCAN": -9.38, "PBEsol": -6.64}, "axial_b_MHz": {"HSE06": -0.21, "DD-PBE0": -0.21, "r²SCAN": -0.13, "PBEsol": -0.12}, "principal_values_in_HSE06_MHz": [-11.2, -10.7, -10.5], "axis_of_b_in_HSE06": "0.45 0.26 0.86", "quadrupole_coupling_eQVzz/h_MHz": {"HSE06": -7.97, "DD-PBE0": -7.99, "r²SCAN": -7.05, "PBEsol": -6.61}, "η_in_HSE06": 0.86}], "agreement_between_methods": {"about": "Each is against HSE06. The overlap is 1 − Σ|s − s′|/Σ(|s| + |s′|) over all atoms, and is 1 where their spins are the same. The counts and the mean are over the shells above that have a principal value of 5 MHz or more in HSE06, and the mean is of the changes' sizes, in the principal value whose axis lies nearest to that of HSE06's largest. DD-PBE0 has nearly HSE06's share of exact exchange in this host, so their agreement is little test.", "DD-PBE0": {"overlap_of_the_atoms'_spins": 0.99, "shells_with_the_same_sign_of_a": "8 of 8", "same_strongest_shell": true, "mean_change_in_the_largest_principal_value_percent": 1}, "r²SCAN": {"overlap_of_the_atoms'_spins": 0.77, "shells_with_the_same_sign_of_a": "8 of 8", "same_strongest_shell": true, "mean_change_in_the_largest_principal_value_percent": 21}, "PBEsol": {"overlap_of_the_atoms'_spins": 0.68, "shells_with_the_same_sign_of_a": "8 of 8", "same_strongest_shell": true, "mean_change_in_the_largest_principal_value_percent": 43}}, "host_crystal": {"space_group": "P2/m", "primitive_cell_Å": ["6.6346 0.0248 0.0275", "-1.6479 2.8543 0.0000", "1.6985 0.9806 8.6074"], "supercell_matrix": [[-2, -3, 1], [0, 3, -1], [-1, -3, -1]], "nearest_image_Å": 13.2}, "run_times": ["a rough start in PBEsol or PBEsol+U, an HSE06 relaxation, and the couplings in HSE06 and then in the three other methods, in VASP (168 atoms): 7,650 s on 32 vCPUs (Intel Xeon)."]}